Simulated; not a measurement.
{"material": "amorphous In₃₆Al₂₆Ga₂₄Sn₁₄ oxide", "nominal_atomic_percent": {"Al": 10.12, "Ga": 9.34, "In": 14.01, "O": 61.09, "Sn": 5.45}, "how_its_cells_were_made": "The learned potential PET-MAD-S 1.6 cooled 6 melts of about 102 atoms (starting temperature 3300 to 3500 K) at 72 to 78 K/ps, with its pressure corrected to DFT's, to 45% of their starting temperature, and then to 300 K in a few ps. VASP, in r²SCAN+rVV10 without spin, then relaxed each glass's atoms and volume at 0 K. Springs kept the hot anions from pairing. So fast a quench leaves more disorder than a real glass has, and the composition may really crystallise or unmix.", "cell": "Number 6 of 6. One cell's values scatter about the glass's.", "atoms_in_the_cell": {"Al": 11, "Ga": 9, "In": 14, "O": 63, "Sn": 6}, "structure": {"method": "A learned potential's quench, last relaxed in r²SCAN+rVV10 by our DFT code.", "cubic_cell_side_angstrom": 10.766, "positions_angstrom": {"Al": [[4.13, 9.29, 10.58], [5.74, 7.52, 5.37], [8.83, 9.74, 3.14], [10.52, 0.9, 1.83], [0.32, 6.09, 5.68], [4.57, 1.49, 0.48], [7.37, 10.38, 6.02], [9.07, 4.22, 1.33], [2.79, 7.35, 6.33], [3.68, 6.59, 9.5], [1.51, 9.29, 1.45]], "Ga": [[2.12, 6.21, 1.78], [4.61, 7.4, 2.18], [5.21, 0.65, 8.44], [1.43, 4.5, 7.79], [4.26, 10.28, 6.01], [10.32, 7.11, 3.06], [9.7, 10.12, 8.12], [0.88, 7.52, 8.47], [5.61, 2.4, 5.01]], "In": [[4.2, 3.72, 8.14], [5.85, 10.32, 2.91], [0.6, 3.77, 3.38], [9.49, 8.23, 0.28], [9.47, 5.48, 9.04], [7.48, 2.46, 7.47], [7.42, 6.64, 2.81], [0.78, 2.01, 6.45], [6.74, 8.38, 8.41], [1.21, 9.39, 4.75], [6.49, 5.58, 10.36], [1.97, 0.04, 9.04], [6.05, 3.11, 2.03], [2.21, 3.53, 0.15]], "O": [[8.42, 1.59, 9.05], [8.65, 1.01, 6.07], [4.06, 0.31, 10.1], [3.42, 6.19, 3.11], [6.83, 1.78, 3.6], [2.69, 7.26, 8.14], [2.36, 2.85, 7.57], [2.01, 5.25, 6.09], [0.63, 5.85, 3.91], [3.34, 6.76, 0.5], [4.71, 9.12, 1.44], [0.96, 7.64, 1.87], [2.32, 9.35, 10.64], [9.65, 0.58, 3.33], [0.15, 6.01, 7.6], [9.47, 1.52, 0.56], [8.73, 8.15, 2.21], [1.08, 7.66, 5.94], [7.94, 6.99, 9.77], [7.84, 4.56, 8.04], [10.57, 3.53, 8.03], [4.82, 8.08, 9.49], [7.38, 4.17, 0.84], [7.5, 9.93, 4.31], [9.91, 4.08, 10.55], [1.28, 4.63, 1.55], [10.73, 7.0, 9.99], [5.95, 6.37, 1.44], [9.01, 9.8, 9.83], [10.7, 10.0, 1.25], [0.07, 0.86, 8.1], [1.19, 1.86, 2.26], [3.61, 0.12, 7.64], [10.17, 8.75, 4.01], [1.36, 1.79, 10.19], [1.59, 0.64, 5.15], [4.2, 3.19, 0.44], [9.35, 6.01, 5.42], [4.42, 0.78, 4.65], [2.2, 10.0, 2.91], [4.74, 3.7, 6.13], [7.45, 3.41, 5.55], [7.64, 10.29, 1.69], [5.65, 2.41, 8.72], [2.5, 3.2, 4.16], [9.36, 3.2, 2.72], [6.63, 6.05, 4.57], [9.25, 5.8, 2.08], [4.27, 1.08, 2.16], [5.59, 8.17, 3.64], [4.98, 5.45, 9.04], [6.3, 1.58, 0.59], [8.3, 9.41, 7.22], [6.44, 10.31, 9.29], [0.61, 9.28, 8.22], [6.69, 6.96, 6.89], [10.41, 3.04, 5.11], [5.08, 3.74, 3.67], [4.24, 6.54, 5.71], [2.48, 4.91, 9.3], [5.79, 9.2, 6.25], [3.13, 8.94, 5.57], [6.14, 0.95, 6.57]], "Sn": [[7.78, 0.43, 10.67], [3.69, 4.8, 4.72], [10.24, 2.28, 9.58], [2.71, 1.2, 3.48], [8.74, 2.1, 4.36], [7.68, 5.38, 6.16]]}}, "density": {"method": "The volume that VASP's r²SCAN+rVV10 gave after the learned potential's quench.", "known_error": "It was 4% from the measured density (root mean square) in 45 oxide glasses and dense films.", "g_per_cm3": 5.66}, "thermal_conductivity": {"method": "Calculated by the harmonic theory of Allen and Feldman, in r²SCAN+rVV10 without spin, by our plane-wave PAW DFT code. That relaxed the cell's atoms again at its volume, to 0.003 eV/Å, and found its force constants by perturbation theory, at 500 eV and Γ. They were interpolated to 4×4×4 wavevectors, with the long-ranged forces of the Born charges. A mode's diffusivity sums its couplings to the others by the heat flux, and we gave that sum's delta function a Gaussian's standard deviation of 1.1 meV, which is four spacings of the lower half of the modes. The modes have Bose–Einstein statistics, and the structure is frozen at every temperature. Anharmonicity, the long free paths of sound waves, any electrons' heat and a film's interfaces are left out.", "known_error": "It usually reads low, and it failed its check on films. For about 55 bulk oxide glasses at room temperature, it gave a median 0.8 of the measured value, and 0.65 to 1.1 for eight in ten. About a quarter of those were measured as diffusivities, which we multiplied by our own heat capacities. For 19 oxide and nitride films the median was 0.8 too, but that range was 0.5 to 1.6, and it predicted the changes between one laboratory's films no better than assuming none. In–Zn and In–Ga–Zn oxides read 0.45 to 0.75, and no oxide of Hf or Zr could be checked. Other temperatures are nearly unchecked, and the cold values can be much lower still, as Si₃N₄'s was at 100 K.", "at_300_k_w_per_m_k": 0.854, "along_x_y_and_z_at_300_k_w_per_m_k": [0.841, 0.911, 0.809], "by_temperature_w_per_m_k": {"100 K": 0.452, "150 K": 0.61, "200 K": 0.721, "250 K": 0.799, "300 K": 0.854, "400 K": 0.924, "500 K": 0.963, "600 K": 0.986}}, "dielectric_response": {"method": "Perturbation theory in r²SCAN+rVV10 by our DFT code, on a shifted 2×2×2 mesh, with the ions' part from the harmonic modes at Γ. One soft mode can dominate that part in a cell.", "known_error": "These weren't themselves checked against measurements. In 356 oxide cells both constants were a median 2% above those of a method in VASP, whose static constant erred by about 25% against measured oxides. That one was 1.6 to 1.8 times too high for five of nine films with much La or Zr, and only 0.4 to 0.6 of the four highest measured constants, those of Nb₂O₅, SrTa₂O₆, LaLuO₃ and a bismuth borate.", "electronic_dielectric_constant": 3.82, "static_dielectric_constant": 15.8, "mean_born_charges_e": {"Al": 2.87, "Ga": 2.95, "In": 3.27, "O": -2.03, "Sn": 4.01}}, "run_times": ["r²SCAN+rVV10 relaxation, perturbation theory with a field and Allen–Feldman sums in our DFT code (103 atoms): 584 s on 16 vCPUs (AMD EPYC)."]}